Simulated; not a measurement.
{"formula": "SrPtN", "space_group": "P4_2/mmc", "property": "electric field gradients and quadrupole couplings", "method": {"name": "r²SCAN", "program": "dft", "known_error": "In our tests on 74 crystals, 83 quadrupole couplings of various elements lay typically 10% from the measured ones, and within 25% four times in five, though small ones can be far off."}, "notes": ["Spin–orbit coupling is left out, which can move the gradients at and beside Pt. In our tests it moved some heavy elements' by next to nothing, and Bi's in Bi₂Se₃ by over half."], "caution": "Some of these results are doubtful; see the notes after them.", "values": {"sites": null}, "structure": {"cell": {"a": 3.83, "c": 7.683}, "sites": [["Sr", "2e", 0, 0, 0.25], ["Pt", "2b", 0.5, 0.5, 0], ["N", "2c", 0, 0.5, 0]], "relaxed_in": "r²SCAN", "starting_structure": "a calculated one from the Alexandria database"}, "ground_state": {"method": "r²SCAN", "program": "dft", "energy_above_hull_meV_per_atom": 0, "magnetic_order": "none"}, "notes_on_the_results": {"notes": ["The gradients are for atoms at rest. Vzz is the tensor's principal value of largest size, in 10²¹ V/m², and η its asymmetry. C_Q is the size of eQVzz/h, for ¹⁴N, which has spin 1 and Q = +20.44 mb (Stone, IAEA, INDC(NDS)-0833, 2021). None is given as a value, since a gradient at N didn't settle.", "The gradient at N didn't settle, since its Vzz of about −0.55 changes by 0.60 on a coarser mesh of k-points.", "Vzz at other sites: Sr −4.01, Pt −44.6. Vzz at Pt is unsure, since it's what is left of large parts that cancel, on which our codes have disagreed.", "At another element's site that isn't called unsure, a coarser mesh of k-points may change the gradient by up to a quarter, or by 0.04 × 10²¹ V/m² where it is small."]}, "run_times": {"this_property": ["r²SCAN single point with electric field gradients (6 atoms, 3,388 k-points): 8 s on 16 vCPUs (AMD EPYC).", "r²SCAN single point with electric field gradients (6 atoms, 1,620 k-points): 16 s on 4 vCPUs (AMD EPYC).", "Together these used 3.2 vCPU-minutes."]}}